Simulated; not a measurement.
{"property": "adsorption energy", "adsorbate": "phenol", "adsorbate_name": "phenol", "adsorbate_formula": "C6H6O", "surface": "bare Cu(111)", "series": ["Adsorption of water and the alcohols, ROH, on bare Cu(111), changing the group R", "Adsorption of substituted benzenes on bare Cu(111), changing the substituent", "Adsorption of phenol on the close-packed faces of bare metals, changing the metal", "Adsorption of phenol on the metals, nitrides and oxides that meet in selective deposition, changing the surface"], "definition": "The energy of the slab with one adsorbate, less those of the relaxed clean slab and the free adsorbate, so that a negative one means binding. It has no zero-point, thermal or spin–orbit term.", "method": "Plane-wave PAW DFT, with a dipole correction and Gaussian smearing of 0.2 eV, extrapolated to none. r²SCAN+rVV10 relaxed the slabs at a cutoff of 570 eV with a shifted 2×2 mesh, and their energies are single points with a shifted 4×4 mesh. rev-vdW-DF2 and vdW-DF2 each relaxed the lowest structure and its references again, with no search of its own (so a looser form may be lower in it) and with the slab scaled to its own lattice, at 510 eV (570 for vdW-DF2). The free adsorbate is in a box, at Γ with 0.01 eV of smearing, relaxed from a conformer that the learned potential OrbMol chose. The DFT code's cutoffs are the middle of a smooth edge, and its single points have its search for lower electronic states. The slab's runs have no spin.", "slab": "The slab was cut from the bulk crystal, with 4 atomic layers. The lowest 2 are held at the bulk's places. Its cell has 64 Cu, and one adsorbate on one side, which is 1.14 per nm².", "search": "The learned potential PET-MAD with D3 and another learned potential proposed poses from 240 starts and 60 further moves. DFT took a few steps in 6 trials, and went on to relax 3. The search was for the whole molecule, and didn't look for its reactions, whose products may lie much lower. Starts were put in contact, so a barrier may lie between the gas and a structure here.", "known_errors": "Against 16 measured energies of NH₃ and small organic molecules on Cu, Ag, Au and Pt, r²SCAN+rVV10 failed our check. It missed them by 0.22 eV on average (31% of their mean), always binding too strongly, and changes between like cases by 0.22 eV (42%). The other methods' errors in the energies were 11% in rev-vdW-DF2, 34% in vdW-DF2 and 55% in RPBE (4 cases). Against the RPA on its own structures, on Cu, Ru, Mo and TiN, r²SCAN+rVV10 bound molecules more strongly by 0.42 eV on average (44%, in 38 cases), and atoms and radicals by 0.45 eV (12%, in 17). rev-vdW-DF2 did so by 21% and 13%. In 70 random cases, two searches that were at least as thorough as this one differed by over 0.05 eV in five (by up to 1.2 eV, or about 50%), and in a sixth only one of them found a minimum with the molecule whole. So a lower structure is missed in a few per cent or more. In 25 cases, 1.3 to 2 times the area moved the energy by 0.02 eV on average (1%), and 0.19 at most. On ten metallic faces two more held layers moved CO's and O's energies by 0.06 eV on average (2%), and by 0.13 at most.", "adsorption_energy_eV": {"r²SCAN+rVV10": -0.96, "rev-vdW-DF2": -0.7, "vdW-DF2": -0.53}, "agreement": "The 3 functionals agree on the sign. They span 0.43 eV, or 45% of r²SCAN+rVV10's value.", "log10_of_the_desorption_rate_per_s": {"about": "Only an estimate, which takes the binding energy for the barrier. Its prefactor of 1e16 per second is assumed, and could be off by two or three powers of ten. Each 0.1 eV of error in the energy is about another, and r²SCAN+rVV10 mostly binds too strongly, so the true rate is probably higher, and may lie outside the range. A reaction may come first.", "150 °C": {"r²SCAN+rVV10": 5, "range_over_the_functionals": [5, 10]}, "300 °C": {"r²SCAN+rVV10": 8, "range_over_the_functionals": [8, 11]}}, "in_r²SCAN+rVV10": {"geometry": {"about": "A bond here is a distance within 0.4 Å of the sum of two covalent radii, or 0.3 Å with H, and a partial one within about 0.7 Å.", "binding": "Its C is near enough to the surface's Cu for a long or partial bond.", "bonds_to_the_surface": {"adsorbate C (which had bonds to 2 C and 1 H) to surface Cu": {"ang": [2.54], "bond_index_ICOBI": [0.06]}}, "height_of_its_lowest_C_over_the_outermost_Cu_ang": 2.59, "its_most_changed_bonds_free_and_adsorbed_ang": {"C–O": [[1.364, 1.351]], "C–C": [[1.389, 1.399], [1.392, 1.401], [1.391, 1.4], [1.389, 1.398]]}, "angles_free_and_adsorbed_deg": {"at its bonded C": [[119.3, 120.3, 120.4], [119.1, 120.3, 120.4]]}, "largest_move_in_the_slab_but_for_H_ang": {"Cu": 0.06}, "shortest_distance_to_its_periodic_images_ang": 4.91}, "parts_of_the_energy_eV": {"straining_the_slab": 0.04, "straining_the_adsorbate": 0.05, "between_its_periodic_images_without_the_slab": 0.0, "joining_the_two_in_those_shapes": -1.05}, "rVV10's_term_within_the_whole_eV": -0.58, "bader_charges_e": {"net_on_the_adsorbate's_atoms": 0.01, "at_its_closest_bonds_before_and_after": {"adsorbate C (which had bonds to 2 C and 1 H)": [-0.01, -0.06], "surface Cu": [-0.03, 0.06]}}, "dipole_of_the_free_adsorbate_debye": 1.26, "work_function_clean_and_covered_eV": [4.93, 4.02], "d_band_centre_of_the_clean_site_from_the_fermi_level_eV": {"Cu": -2.6}, "structure": {"about": "In Å, from the slab's nearest atom, with z along the outward normal.", "cell_ang": [[10.07, 0.0, 0.0], [-5.035, 8.721, 0.0], [0.0, 0.0, 27.0]], "adsorbate": ["O 0.17 -4.27 2.76", "C 0.14 -2.92 2.66", "C -1.12 -2.31 2.66", "C -1.20 -0.92 2.61", "C -0.05 -0.13 2.54", "C 1.20 -0.76 2.53", "C 1.30 -2.15 2.58", "H 1.03 -4.61 2.49", "H -2.01 -2.92 2.75", "H -2.18 -0.44 2.65", "H -0.12 0.95 2.57", "H 2.11 -0.16 2.53", "H 2.28 -2.63 2.63"], "nearest_atoms_of_the_slab": ["Cu 0.00 0.00 0.00", "Cu 1.29 -2.23 -0.02", "Cu 2.54 -0.02 -0.08", "Cu -1.29 -2.22 -0.03", "Cu 0.00 -4.41 -0.08", "Cu -2.53 -0.02 -0.07", "Cu 2.53 -4.40 -0.07", "Cu -1.26 2.17 -0.07", "Cu 3.80 -2.21 -0.07", "Cu 1.26 2.17 -0.07", "Cu 1.27 -6.57 -0.06", "Cu -2.53 -4.40 -0.07", "Cu -3.79 -2.21 -0.07", "Cu 3.78 2.15 -0.06"]}}, "as_the_other_functionals_relaxed_it": {"rev-vdW-DF2": {"lattice_longer_by_percent": 1.3, "binding": "No atom of it is within bonding distance of the surface, and it has no ordinary hydrogen bond.", "distance_from_its_C_to_Cu_ang": 2.82}, "vdW-DF2": {"lattice_longer_by_percent": 5.4, "binding": "No atom of it is within bonding distance of the surface, and it has no ordinary hydrogen bond.", "distance_from_its_O_to_Cu_ang": 3.19}}, "orbital_levels_from_the_vacuum_eV": {"about": "An empty level within 1.2 eV of the vacuum is left out.", "r²SCAN+rVV10": {"free_adsorbate": {"highest_filled": -5.7}}}, "runs_below": "They are those on the slab with its adsorbate, and any that ran out of memory. The references' had like inputs, and are left out with their warnings. The first steps were stopped after six on purpose, which the DFT code can call a failure.", "run_times": ["relaxations with a learned potential, and not DFT (77 atoms): 33 s on one shared H100.", "search for poses with the learned potential PET-MAD-S 1.6.0 and D3 (77 atoms): 1,372 s on 16 vCPUs (AMD EPYC).", "r²SCAN+rVV10 first steps from several poses in the DFT code, 2 runs (77 atoms): 470 to 925 s each on 8 vCPUs (AMD EPYC).", "r²SCAN+rVV10 relaxation, 3 runs (77 atoms): 105 to 666 s each on 8 vCPUs (AMD EPYC).", "r²SCAN+rVV10 single point (77 atoms): 646 s on 16 vCPUs (AMD EPYC).", "rev-vdW-DF2 relaxation (77 atoms): 632 s on 8 vCPUs (AMD EPYC).", "rev-vdW-DF2 single point (77 atoms): 95 s on 16 vCPUs (AMD EPYC).", "vdW-DF2 relaxation (77 atoms): 400 s on 8 vCPUs (AMD EPYC).", "vdW-DF2 single point (77 atoms): 130 s on 16 vCPUs (Intel Xeon)."]}